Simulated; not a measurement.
{"formula": "UAm2N4", "space_group": "Pbam", "property": "orbital make-up of the electronic states", "method": {"name": "r²SCAN, with Löwdin's projections of the states", "program": "our DFT code", "known_error": "In our tests on 61 crystals, our DFT code and VASP agreed within 0.05 eV on a centre and 1 point on a share nine times in ten, but another choice of orbitals often changes a share by 10 to 60% of itself, and typically moves a centre by 0.1 eV, or by 0.3 for an early metal's d and 0.7 for a metal's p."}, "notes": ["Our DFT code projects the states on free atoms' orbitals, made orthogonal by Löwdin's method, and our own script averages over energy, so counts and shares are approximate.", "A shell's centre is the mean energy of the middle 80% of its filled states, over all its element's atoms, and its marks are the means around their 10% and 90% points. Its count includes its share of the bonds, so a formally empty shell has one too.", "What a shell has below the lowest energy that is counted, as in the 2s bands of N, O and F, is left out, so its count can be short.", "Energies are from the Fermi level, and states are counted down to −12 eV. A shell may have gaps between its marks, so its centre is a mean and needn't be a level. Weight in a distant band can pull a mark far out, and the centre too.", "In reality the 5f states of U and Am are much changed by spin–orbit coupling and by correlation, which are left out, so their figures are only a rough guide.", "Densities of states are of both spins, and are converged to about 5%, except beside narrow peaks and in dips. Those at the Fermi level are averaged over about 0.1 eV, so beside a steep edge they take in its tail.", "The rest of the states lies in shells that aren't named, such as most elements' outer s, or in no orbital, as between the atoms. Most metals' empty p shells aren't projected on, so their neighbours' counts and shares take in part of that weight.", "The d shells of U and Am are wide enough to take in part of the neighbours' states, so their weight in the filled states and at the Fermi level can be too high.", "The remaining notes are on the crystal's structure and ground state.", "Nearly all the compounds of Am from which the hull is built are copies of like elements' compounds, so a missing competing phase is likelier than usual.", "The ground state's moments on americium are the spins alone, without the orbital moments that spin–orbit coupling brings. In trivalent americium, the usual kind, the orbital moment cancels the spin, so americium may really have no moment.", "r²SCAN can give a metal moments that are too large, or that the real one lacks, and can choose the wrong order."], "structure": {"cell": {"a": 5.862, "b": 9.988, "c": 3.549}, "sites": [["U", "2a", 0, 0, 0], ["Am", "4h", 0.0575, 0.3242, 0.5], ["N", "4g", 0.1484, 0.8091, 0], ["N", "4h", 0.2288, 0.0397, 0.5]], "relaxed_in": "r²SCAN", "starting_structure": "a guess, made by putting other elements into another crystal's structure, with its cell estimated from like compounds, by learned potentials and a fit to DFT's volumes"}, "values": {"filled_shells": {"U 6d": {"electrons_per_atom": 1.9, "centre_eV": -3.61, "lower_mark_eV": -4.8, "upper_mark_eV": -2.0}, "U 5f": {"electrons_per_atom": 2.6, "centre_eV": -2.02, "lower_mark_eV": -3.7, "upper_mark_eV": -0.5}, "Am 6d": {"electrons_per_atom": 1.4, "centre_eV": -3.09, "lower_mark_eV": -7.0, "upper_mark_eV": -1.1}, "Am 5f": {"electrons_per_atom": 6.3, "centre_eV": -0.7, "lower_mark_eV": -2.1, "upper_mark_eV": -0.2}, "N 2p": {"electrons_per_atom": 3.7, "centre_eV": -2.85, "lower_mark_eV": -4.3, "upper_mark_eV": -1.5}}, "states_at_the_fermi_level_per_eV_per_atom": 0.96, "mean_states_per_eV_per_atom_in_ranges_from_the_fermi_level": {"−1.5 to 0 eV": 1.27, "−0.3 to 0 eV": 1.14, "0 to 0.3 eV": 0.62, "0 to 1.5 eV": 0.6}, "shares_at_the_fermi_level_percent": {"Am 5f": 72, "N 2p": 12, "U 5f": 8, "Am 6d": 5, "U 6d": 1, "the rest": 2}, "states_at_the_fermi_level_per_eV_per_atom_of_its_element": {"U 6d": 0.072, "U 5f": 0.54, "Am 6d": 0.15, "Am 5f": 2.42, "N 2p": 0.21}}, "ground_state": {"method": "r²SCAN", "program": "our DFT code", "energy_above_hull_meV_per_atom": 0, "magnetic_order": "ferromagnetic"}, "notes_on_the_results": {"notes": ["Within 1.5 eV of the Fermi level the density of states, per eV and atom and averaged over about 0.1 eV, is highest (2.61) at −0.50 eV. It stays above half of that from −0.88 to −0.23 eV. Within 1.5 eV of the Fermi level it is lowest (0.077) at +0.75 eV.", "The remaining notes are on the crystal's structure and ground state.", "A partly filled 5f shell has several states in r²SCAN, and a calculation can end in one that is up to 0.1 eV per atom above the lowest, with another gap and another ranking of the magnetic orders. In our tests, r²SCAN's volumes for metals with moments on americium ran from 4 to 15% too large. In our tests against measurement, r²SCAN bound trivalent americium too weakly, by about 0.8 eV for each Am atom, and tetravalent by 0.4. So it can make americium divalent where it really isn't. In our tests against measurement, r²SCAN bound U₂N₃ too strongly, by 0.12 to 0.15 eV per atom, though it had UN's formation energy right.", "DFT can miss strong correlation in the 5f bands of uranium and americium, so the real states at the Fermi level may be quite different."]}, "run_times": {"this_property": ["Our DFT code, r²SCAN single point with density of states (14 atoms, 240 k-points, 1,463-point k-mesh for the density of states, spin-polarised): 52 s on 16 vCPUs (AMD EPYC)."]}}